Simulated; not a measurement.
{"formula": "ZrFeIr4Zn2", "space_group": "P4/mmm", "property": "orbital make-up of the electronic states", "method": {"name": "r²SCAN, with Löwdin's projections of the states", "program": "our DFT code", "known_error": "In our tests on 61 crystals, our DFT code and VASP agreed within 0.05 eV on a centre and 1 point on a share nine times in ten, but another choice of orbitals often changes a share by 10 to 60% of itself, and typically moves a centre by 0.1 eV, or by 0.3 for an early metal's d and 0.7 for a metal's p."}, "notes": ["Our DFT code projects the states on free atoms' orbitals, made orthogonal by Löwdin's method, and our own script averages over energy, so counts and shares are approximate.", "A shell's centre is the mean energy of the middle 80% of its filled states, over all its element's atoms, and its marks are the means around their 10% and 90% points. Its count includes its share of the bonds, so a formally empty shell has one too.", "In our tests against measurement (in arXiv:1505.05245 and arXiv:2007.11150), r²SCAN put the d states of Zn and Cd 1.6 to 3.2 eV too high.", "Energies are from the Fermi level, and states are counted down to −12 eV, or −17 for Zr 4d and Zn 3d. A shell may have gaps between its marks, so its centre is a mean and needn't be a level. Weight in a distant band can pull a mark far out, and the centre too.", "Densities of states are of both spins, and are converged to about 5%, except beside narrow peaks and in dips. Those at the Fermi level are averaged over about 0.1 eV, so beside a steep edge they take in its tail.", "The rest of the states lies in shells that aren't named, such as most elements' outer s, or in no orbital, as between the atoms. Most metals' empty p shells aren't projected on, so their neighbours' counts and shares take in part of that weight.", "These states are calculated without spin–orbit coupling, which would split Ir 5d.", "The remaining notes are on the crystal's structure and ground state.", "r²SCAN puts the magnetic metals Cr, Fe and Co too low in energy beside many of their compounds, so one that has been made can seem unstable, most of all where that element is among its competing phases.", "r²SCAN can give a metal moments that are too large, or that the real one lacks, and can choose the wrong order."], "values": {"filled_shells": {"Zr 4d": {"electrons_per_atom": 3.2, "centre_eV": -3.33, "lower_mark_eV": -6.3, "upper_mark_eV": -1.1}, "Fe 3d": {"electrons_per_atom": 6.4, "centre_eV": -3.81, "lower_mark_eV": -5.5, "upper_mark_eV": -1.3}, "Ir 5d": {"electrons_per_atom": 8.2, "centre_eV": -2.85, "lower_mark_eV": -5.5, "upper_mark_eV": -1.0}, "Zn 3d": {"electrons_per_atom": 10.0, "centre_eV": -7.08, "lower_mark_eV": -7.4, "upper_mark_eV": -5.9}}, "states_at_the_fermi_level_per_eV_per_atom": 0.2, "mean_states_per_eV_per_atom_in_ranges_from_the_fermi_level": {"−1.5 to 0 eV": 0.77, "−0.3 to 0 eV": 0.26, "0 to 0.3 eV": 0.17, "0 to 1.5 eV": 0.46}, "shares_at_the_fermi_level_percent": {"Ir 5d": 64, "Zr 4d": 8, "Fe 3d": 8, "Zn 3d": 1, "the rest": 19}, "states_at_the_fermi_level_per_eV_per_atom_of_its_element": {"Zr 4d": 0.13, "Fe 3d": 0.12, "Ir 5d": 0.25, "Zn 3d": 0.007}}, "structure": {"cell": {"a": 4.324, "c": 6.217}, "sites": [["Zr", "1a", 0, 0, 0], ["Fe", "1d", 0.5, 0.5, 0.5], ["Ir", "4i", 0, 0.5, 0.2659], ["Zn", "1b", 0, 0, 0.5], ["Zn", "1c", 0.5, 0.5, 0]], "relaxed_in": "r²SCAN", "starting_structure": "a calculated one from the Open Quantum Materials Database"}, "ground_state": {"method": "r²SCAN", "program": "our DFT code", "energy_above_hull_meV_per_atom": 33, "magnetic_order": "ferromagnetic"}, "notes_on_the_results": {"notes": ["Within 1.5 eV of the Fermi level the density of states, per eV and atom and averaged over about 0.1 eV, is highest (1.11) at −1.15 eV. Within 1.5 eV of the Fermi level it is lowest (0.095) at +0.55 eV."]}, "run_times": {"this_property": ["Our DFT code, r²SCAN single point with density of states (8 atoms, 384 k-points, 2,475-point k-mesh for the density of states, spin-polarised): 33 s on 16 vCPUs (AMD EPYC)."]}}